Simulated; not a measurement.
{"material": "amorphous SrO on GaP", "family": "amorphous insulators on silicon, germanium and other cubic channels", "design": {"channel": "GaP", "host": "Sr", "guest": null, "share": 0.1, "nitrogen": 0}, "what": "one periodic stack of amorphous SrO and GaP(001), with two interfaces", "formula": "Ga48Sr58O70P40", "method": "A stack is periodic, with two abrupt interfaces on GaP(001), and has no native oxide, interlayer, hydrogen or fixed charge. Both of the channel's faces end in Ga. The insulator has just enough extra anions to take the electrons of the faces' cut bonds. The insulator was melted and quenched between the faces by the learned potential PET-MAD, with every mass set to 25 u, under restraints that keep the channel whole, its back bonds free of anions, the anions apart and the film unpolarised. Then r²SCAN relaxed it for up to about eight steps at one k-point, with the channel's inner planes held, and lined up the two sides by the potentials at their atoms. The insulator's edges are medians over 6 cells of the glass alone, which PET-MAD quenched and r²SCAN relaxed. They are from PBE0 with 1/ε∞ of exact exchange, in one snapshot of PET-MAD's zero-point and 300 K vibrations. The channel's edges are HSE06's at r²SCAN's lattice, with the valence edge raised as spin–orbit coupling raises r²SCAN's. The code is our DFT code, but for the channel's lattice and spin–orbit shift and the glass's ε∞, which are VASP's.", "check_against_measurements": {"summary": "This method failed its check, against internal photoemission from one group on 12 channels and photoemission from seven groups on silicon. Between channels, a change in the insulator's conduction edge over the channel's valence edge was 0.68 eV off (root mean square), where 0.5 was allowed and predicting no change gives 0.70. A change of insulator was 0.69 eV off for electrons, against 0.64, and 0.87 for holes, against 0.92. Without silica, both were about twice as far off as predicting no change. Against internal photoemission, the conduction edges of insulators other than silica lay 0.5 eV too low on silicon, on average, and 0.5 eV too high on germanium. Barriers for holes were 0.7 eV too high on average, and Al₂O₃'s and HfO₂'s on silicon 0.9 to 2.3 eV too high. Nine of the alloy channels weren't compared, SiGe among them. The channel's gap, which the barrier for electrons subtracts, is unchecked, as are the density, the permittivity and the bonds.", "properties": {}}, "caveats": ["The potential feels no long-range field, and it sets where the ions near the interface end up, and so the interface's dipole. Melting eight pairs again in r²SCAN moved their mean barriers by up to 0.7 eV, and the standard errors leave that out.", "A stack has a gap if r²SCAN gives it over 0.3 eV at its one k-point. The others are averaged in, and the mean is unsound if they are the majority.", "By our own rule, a cell is partly crystallised if its cations' strongest Bragg peak is over half a perfect crystal's. Glassy ones have 0.15 to 0.4 of it, and some lie between.", "The hybrid's gaps of these glasses can miss those of real films by about 2 eV either way. Silica's is 9.9 eV against a measured 8.9 (Afanas'ev and Stesmans, 2000)."], "this_stack": {"electron_barrier_ev": 0.783, "hole_barrier_ev": 1.105, "r2scan_gap_at_one_k_point_ev": 2.107}, "mean_of_all_stacks": {"electron_barrier_ev": 0.47, "hole_barrier_ev": 1.418, "percent_with_a_gap": 100.0}, "partly_crystallised": false, "strongest_bragg_peak_of_the_cations": 0.26, "mean_atom_of_the_channel_faces": {"bonds_to_insulator_anions": 2.0, "bonds_to_insulator_cations": 0.0, "bonds_along_the_face": 0.0, "share_with_under_four_bonds": 0.0}, "largest_force_left_ev_angstrom": 0.028, "quench_ps": 13.8, "structure_from_learned_potential": {"lattice_angstrom": [[10.9, 0.0, 0.0], [0.0, 10.9, 0.0], [0.0, 0.0, 37.042]], "sites_fractional": [["Ga", 0.0395, 0.0451, 0.3719], ["Ga", 0.2635, 0.2617, 0.3645], ["Ga", 0.0111, 0.5128, 0.3619], ["Ga", 0.2388, 0.7369, 0.364], ["Ga", 0.4516, 0.9593, 0.3719], ["Ga", 0.7948, 0.2844, 0.3698], ["Ga", 0.489, 0.4901, 0.3659], ["Ga", 0.7128, 0.7045, 0.3714], ["P", 0.1319, 0.3785, 0.3287], ["P", 0.3781, 0.1175, 0.3322], ["P", 0.1188, 0.8813, 0.3333], ["P", 0.3733, 0.6209, 0.3294], ["P", 0.6301, 0.3688, 0.3332], ["P", 0.8852, 0.1311, 0.3336], ["P", 0.6173, 0.8677, 0.3372], ["P", 0.867, 0.6282, 0.3306], ["Ga", 0.0019, 0.2516, 0.2937], ["Ga", 0.2481, 0.9992, 0.2945], ["Ga", 0.9962, 0.7543, 0.2949], ["Ga", 0.2517, 0.5009, 0.2922], ["Ga", 0.5037, 0.2462, 0.2952], ["Ga", 0.7501, 0.9994, 0.2973], ["Ga", 0.5008, 0.7504, 0.2947], ["Ga", 0.7485, 0.4976, 0.2942], ["P", 0.125, 0.125, 0.2575], ["P", 0.375, 0.375, 0.2575], ["P", 0.125, 0.625, 0.2575], ["P", 0.375, 0.875, 0.2575], ["P", 0.625, 0.125, 0.2575], ["P", 0.875, 0.375, 0.2575], ["P", 0.625, 0.625, 0.2575], ["P", 0.875, 0.875, 0.2575], ["Ga", 0.0, 0.0, 0.2207], ["Ga", 0.25, 0.25, 0.2207], ["Ga", 0.0, 0.5, 0.2207], ["Ga", 0.25, 0.75, 0.2207], ["Ga", 0.5, 0.0, 0.2207], ["Ga", 0.75, 0.25, 0.2207], ["Ga", 0.5, 0.5, 0.2207], ["Ga", 0.75, 0.75, 0.2207], ["P", 0.125, 0.375, 0.1839], ["P", 0.375, 0.125, 0.1839], ["P", 0.125, 0.875, 0.1839], ["P", 0.375, 0.625, 0.1839], ["P", 0.625, 0.375, 0.1839], ["P", 0.875, 0.125, 0.1839], ["P", 0.625, 0.875, 0.1839], ["P", 0.875, 0.625, 0.1839], ["Ga", 0.0, 0.25, 0.1471], ["Ga", 0.25, 0.0, 0.1471], ["Ga", 0.0, 0.75, 0.1471], ["Ga", 0.25, 0.5, 0.1471], ["Ga", 0.5, 0.25, 0.1471], ["Ga", 0.75, 0.0, 0.1471], ["Ga", 0.5, 0.75, 0.1471], ["Ga", 0.75, 0.5, 0.1471], ["P", 0.125, 0.125, 0.1103], ["P", 0.375, 0.375, 0.1103], ["P", 0.125, 0.625, 0.1103], ["P", 0.375, 0.875, 0.1103], ["P", 0.625, 0.125, 0.1103], ["P", 0.875, 0.375, 0.1103], ["P", 0.625, 0.625, 0.1103], ["P", 0.875, 0.875, 0.1103], ["Ga", 0.9977, 0.0007, 0.0749], ["Ga", 0.2558, 0.2481, 0.0742], ["Ga", 0.0022, 0.4985, 0.0738], ["Ga", 0.2489, 0.7499, 0.0742], ["Ga", 0.5005, 0.0003, 0.0725], ["Ga", 0.7484, 0.2508, 0.074], ["Ga", 0.5008, 0.5061, 0.0721], ["Ga", 0.7473, 0.7484, 0.0706], ["P", 0.1336, 0.3748, 0.0388], ["P", 0.3845, 0.1328, 0.0353], ["P", 0.1257, 0.8804, 0.0391], ["P", 0.3688, 0.6337, 0.0343], ["P", 0.638, 0.3836, 0.036], ["P", 0.8698, 0.1201, 0.0376], ["P", 0.6152, 0.8779, 0.031], ["P", 0.882, 0.6174, 0.0339], ["Ga", 0.0137, 0.2371, 0.0075], ["Ga", 0.2427, 0.0136, 0.0037], ["Ga", 0.9978, 0.7638, 0.0022], ["Ga", 0.2621, 0.4872, 0.9995], ["Ga", 0.5009, 0.2784, 0.9999], ["Ga", 0.7637, 0.991, 0.9968], ["Ga", 0.4528, 0.7864, 0.9946], ["Ga", 0.7961, 0.4605, 0.9961], ["Sr", 0.4805, 0.0756, 0.9332], ["Sr", 0.7452, 0.9812, 0.8803], ["O", 0.5474, 0.2211, 0.4866], ["O", 0.2403, 0.2718, 0.4694], ["O", 0.045, 0.3722, 0.8914], ["O", 0.6649, 0.8772, 0.4803], ["O", 0.0633, 0.7504, 0.9569], ["O", 0.5919, 0.6138, 0.5906], ["Sr", 0.7211, 0.729, 0.9505], ["O", 0.9248, 0.16, 0.5001], ["Sr", 0.547, 0.9489, 0.8105], ["Sr", 0.8318, 0.8285, 0.7697], ["O", 0.2983, 0.3655, 0.5584], ["Sr", 0.4963, 0.4728, 0.9337], ["O", 0.0797, 0.9877, 0.8836], ["O", 0.3807, 0.995, 0.7108], ["Sr", 0.88, 0.3934, 0.8424], ["O", 0.3721, 0.3705, 0.9825], ["O", 0.0021, 0.4548, 0.56], ["O", 0.5572, 0.7235, 0.8041], ["Sr", 0.693, 0.1393, 0.6092], ["Sr", 0.6721, 0.6229, 0.8471], ["O", 0.6662, 0.965, 0.7502], ["O", 0.4659, 0.55, 0.7254], ["Sr", 0.2078, 0.4752, 0.4376], ["O", 0.0019, 0.4482, 0.4637], ["O", 0.1729, 0.6615, 0.8749], ["Sr", 0.0091, 0.7873, 0.4261], ["O", 0.9202, 0.2821, 0.7888], ["O", 0.187, 0.6725, 0.6597], ["O", 0.909, 0.4026, 0.3872], ["Sr", 0.0829, 0.64, 0.7751], ["O", 0.7509, 0.6685, 0.7258], ["O", 0.7517, 0.2273, 0.415], ["Sr", 0.8599, 0.3126, 0.6885], ["O", 0.6889, 0.3344, 0.7271], ["Sr", 0.2836, 0.0563, 0.8578], ["Sr", 0.2243, 0.8417, 0.7027], ["O", 0.5291, 0.0104, 0.8749], ["O", 0.7464, 0.5051, 0.9503], ["Sr", 0.194, 0.2891, 0.937], ["Sr", 0.0052, 0.5502, 0.9264], ["O", 0.3389, 0.8419, 0.3922], ["Sr", 0.3332, 0.1033, 0.7669], ["O", 0.3315, 0.9114, 0.8079], ["O", 0.029, 0.4918, 0.7297], ["Sr", 0.2388, 0.7494, 0.5117], ["O", 0.97, 0.0011, 0.4149], ["O", 0.7507, 0.0361, 0.9488], ["Sr", 0.6317, 0.674, 0.5271], ["O", 0.344, 0.9116, 0.974], ["Sr", 0.9876, 0.1237, 0.8365], ["O", 0.5042, 0.0232, 0.415], ["Sr", 0.4098, 0.6892, 0.6218], ["O", 0.7973, 0.1166, 0.6668], ["Sr", 0.2946, 0.1291, 0.6675], ["Sr", 0.7421, 0.2924, 0.5128], ["O", 0.9016, 0.6259, 0.8118], ["Sr", 0.631, 0.5854, 0.6742], ["Sr", 0.8001, 0.4968, 0.5898], ["Sr", 0.4714, 0.7737, 0.4459], ["O", 0.2898, 0.2796, 0.7195], ["O", 0.8655, 0.8592, 0.987], ["Sr", 0.264, 0.7221, 0.9303], ["O", 0.8225, 0.7243, 0.552], ["O", 0.2566, 0.5131, 0.7963], ["O", 0.2433, 0.7065, 0.5753], ["Sr", 0.536, 0.2389, 0.4239], ["Sr", 0.9876, 0.7879, 0.8568], ["O", 0.4936, 0.7029, 0.9533], ["Sr", 0.7835, 0.2588, 0.9339], ["Sr", 0.1785, 0.5055, 0.593], ["O", 0.3763, 0.3745, 0.3896], ["O", 0.3621, 0.9098, 0.4872], ["O", 0.0321, 0.7846, 0.4881], ["Sr", 0.003, 0.9623, 0.9414], ["O", 0.194, 0.2005, 0.8161], ["O", 0.1234, 0.6246, 0.3879], ["Sr", 0.8533, 0.9217, 0.5187], ["Sr", 0.348, 0.6962, 0.8309], ["O", 0.1423, 0.9754, 0.6586], ["O", 0.5018, 0.1812, 0.644], ["Sr", 0.7917, 0.5183, 0.4355], ["Sr", 0.5376, 0.0158, 0.5143], ["Sr", 0.4768, 0.4429, 0.7823], ["O", 0.7772, 0.2108, 0.8716], ["O", 0.9223, 0.3489, 0.9794], ["Sr", 0.1281, 0.3317, 0.767], ["O", 0.4643, 0.5098, 0.8702], ["O", 0.3518, 0.5962, 0.4737], ["Sr", 0.1003, 0.8161, 0.6147], ["O", 0.8196, 0.4849, 0.6538], ["O", 0.5086, 0.1905, 0.7974], ["Sr", 0.8016, 0.4913, 0.7625], ["O", 0.9031, 0.8059, 0.6416], ["Sr", 0.7188, 0.1823, 0.7736], ["O", 0.6751, 0.4267, 0.8165], ["O", 0.7262, 0.5111, 0.4958], ["Sr", 0.481, 0.3667, 0.5975], ["O", 0.5987, 0.5895, 0.3929], ["O", 0.1208, 0.1213, 0.9802], ["O", 0.7957, 0.7467, 0.4125], ["Sr", 0.5576, 0.2694, 0.8557], ["Sr", 0.9433, 0.5946, 0.5129], ["Sr", 0.9383, 0.9619, 0.6831], ["Sr", 0.276, 0.0631, 0.4486], ["Sr", 0.2675, 0.5056, 0.6978], ["O", 0.5624, 0.7956, 0.6615], ["Sr", 0.2408, 0.4179, 0.8572], ["Sr", 0.9446, 0.6447, 0.6861], ["O", 0.3535, 0.2308, 0.8987], ["Sr", 0.0918, 0.2977, 0.5219], ["Sr", 0.7213, 0.807, 0.606], ["Sr", 0.977, 0.2324, 0.4399], ["Sr", 0.5, 0.3254, 0.695], ["Sr", 0.7365, 0.973, 0.425], ["O", 0.1581, 0.1578, 0.3918], ["O", 0.4102, 0.4755, 0.6486], ["O", 0.8086, 0.7558, 0.8944], ["O", 0.6847, 0.9796, 0.564], ["Sr", 0.591, 0.0008, 0.6879], ["O", 0.209, 0.5181, 0.9533], ["O", 0.8557, 0.9486, 0.8244], ["O", 0.6829, 0.3171, 0.574], ["Sr", 0.5487, 0.7533, 0.739], ["O", 0.5762, 0.2577, 0.956], ["O", 0.0265, 0.8118, 0.7332], ["Sr", 0.4008, 0.3828, 0.5026]]}, "structure_after_r2scan": {"lattice_angstrom": [[10.9, 0.0, 0.0], [0.0, 10.9, 0.0], [0.0, 0.0, 37.042]], "sites_fractional": [["Ga", 0.0383, 0.0435, 0.3722], ["Ga", 0.2622, 0.2602, 0.3647], ["Ga", 0.0099, 0.5138, 0.3621], ["Ga", 0.2366, 0.7361, 0.3642], ["Ga", 0.4513, 0.9562, 0.372], ["Ga", 0.796, 0.2848, 0.3702], ["Ga", 0.4872, 0.4885, 0.366], ["Ga", 0.7105, 0.7035, 0.372], ["P", 0.131, 0.3786, 0.3288], ["P", 0.3779, 0.1165, 0.3321], ["P", 0.1185, 0.8812, 0.333], ["P", 0.3718, 0.6201, 0.3295], ["P", 0.63, 0.3686, 0.3332], ["P", 0.8853, 0.1314, 0.3335], ["P", 0.616, 0.8658, 0.3369], ["P", 0.8655, 0.6289, 0.3305], ["Ga", 0.0016, 0.2513, 0.2938], ["Ga", 0.2479, 0.9988, 0.2946], ["Ga", 0.9957, 0.7541, 0.2951], ["Ga", 0.2511, 0.5002, 0.2921], ["Ga", 0.5034, 0.2456, 0.2954], ["Ga", 0.7496, 0.9989, 0.2978], ["Ga", 0.5001, 0.7494, 0.2948], ["Ga", 0.7481, 0.4973, 0.2943], ["P", 0.125, 0.125, 0.2575], ["P", 0.375, 0.375, 0.2575], ["P", 0.125, 0.625, 0.2575], ["P", 0.375, 0.875, 0.2575], ["P", 0.625, 0.125, 0.2575], ["P", 0.875, 0.375, 0.2575], ["P", 0.625, 0.625, 0.2575], ["P", 0.875, 0.875, 0.2575], ["Ga", 0.0, 0.0, 0.2207], ["Ga", 0.25, 0.25, 0.2207], ["Ga", 0.0, 0.5, 0.2207], ["Ga", 0.25, 0.75, 0.2207], ["Ga", 0.5, 0.0, 0.2207], ["Ga", 0.75, 0.25, 0.2207], ["Ga", 0.5, 0.5, 0.2207], ["Ga", 0.75, 0.75, 0.2207], ["P", 0.125, 0.375, 0.1839], ["P", 0.375, 0.125, 0.1839], ["P", 0.125, 0.875, 0.1839], ["P", 0.375, 0.625, 0.1839], ["P", 0.625, 0.375, 0.1839], ["P", 0.875, 0.125, 0.1839], ["P", 0.625, 0.875, 0.1839], ["P", 0.875, 0.625, 0.1839], ["Ga", 0.0, 0.25, 0.1471], ["Ga", 0.25, 0.0, 0.1471], ["Ga", 0.0, 0.75, 0.1471], ["Ga", 0.25, 0.5, 0.1471], ["Ga", 0.5, 0.25, 0.1471], ["Ga", 0.75, 0.0, 0.1471], ["Ga", 0.5, 0.75, 0.1471], ["Ga", 0.75, 0.5, 0.1471], ["P", 0.125, 0.125, 0.1103], ["P", 0.375, 0.375, 0.1103], ["P", 0.125, 0.625, 0.1103], ["P", 0.375, 0.875, 0.1103], ["P", 0.625, 0.125, 0.1103], ["P", 0.875, 0.375, 0.1103], ["P", 0.625, 0.625, 0.1103], ["P", 0.875, 0.875, 0.1103], ["Ga", 0.9976, 0.0002, 0.0752], ["Ga", 0.2548, 0.2495, 0.074], ["Ga", 0.0017, 0.4982, 0.0738], ["Ga", 0.2486, 0.7501, 0.0742], ["Ga", 0.4995, 0.001, 0.0723], ["Ga", 0.7473, 0.2512, 0.0738], ["Ga", 0.501, 0.5058, 0.0716], ["Ga", 0.7467, 0.7483, 0.0699], ["P", 0.1316, 0.3752, 0.0385], ["P", 0.3818, 0.133, 0.0355], ["P", 0.1237, 0.8795, 0.0393], ["P", 0.3678, 0.6336, 0.0343], ["P", 0.6365, 0.3821, 0.0353], ["P", 0.8692, 0.1183, 0.0384], ["P", 0.614, 0.8791, 0.0311], ["P", 0.8816, 0.616, 0.034], ["Ga", 0.0113, 0.2347, 0.0076], ["Ga", 0.2384, 0.0142, 0.0038], ["Ga", 0.9956, 0.7636, 0.0019], ["Ga", 0.259, 0.4888, 0.9987], ["Ga", 0.4963, 0.2776, 0.999], ["Ga", 0.7651, 0.9906, 0.9965], ["Ga", 0.4504, 0.7885, 0.9947], ["Ga", 0.7971, 0.4594, 0.9954], ["Sr", 0.4539, 0.0807, 0.9317], ["Sr", 0.7291, 0.9854, 0.882], ["O", 0.5351, 0.2125, 0.4851], ["O", 0.2255, 0.2691, 0.4691], ["O", 0.0363, 0.3771, 0.889], ["O", 0.6541, 0.8685, 0.4814], ["O", 0.0627, 0.755, 0.957], ["O", 0.5693, 0.6061, 0.5924], ["Sr", 0.7155, 0.7256, 0.9506], ["O", 0.9115, 0.1542, 0.5], ["Sr", 0.5309, 0.9454, 0.8115], ["Sr", 0.8072, 0.8286, 0.7686], ["O", 0.2829, 0.3635, 0.556], ["Sr", 0.4862, 0.4762, 0.9334], ["O", 0.055, 0.9932, 0.881], ["O", 0.3606, 0.9968, 0.7104], ["Sr", 0.864, 0.3975, 0.8416], ["O", 0.3672, 0.3708, 0.9823], ["O", 0.9875, 0.447, 0.5613], ["O", 0.5287, 0.7089, 0.8001], ["Sr", 0.6721, 0.1391, 0.6083], ["Sr", 0.6525, 0.6274, 0.8461], ["O", 0.6438, 0.9664, 0.7488], ["O", 0.4396, 0.5622, 0.7191], ["Sr", 0.1976, 0.4723, 0.4382], ["O", 0.9926, 0.4488, 0.4642], ["O", 0.1508, 0.6751, 0.8768], ["Sr", 0.0061, 0.7852, 0.4278], ["O", 0.8991, 0.2849, 0.7871], ["O", 0.159, 0.6817, 0.6611], ["O", 0.9092, 0.403, 0.387], ["Sr", 0.0645, 0.6454, 0.7747], ["O", 0.7284, 0.6711, 0.7259], ["O", 0.7513, 0.2292, 0.4151], ["Sr", 0.8318, 0.3131, 0.6886], ["O", 0.659, 0.3421, 0.7265], ["Sr", 0.2624, 0.0545, 0.8562], ["Sr", 0.1984, 0.8492, 0.7035], ["O", 0.5116, 0.9982, 0.8763], ["O", 0.7386, 0.5028, 0.9507], ["Sr", 0.1768, 0.2973, 0.9364], ["Sr", 0.0085, 0.5681, 0.9199], ["O", 0.3377, 0.8402, 0.392], ["Sr", 0.3196, 0.1057, 0.7668], ["O", 0.3129, 0.9108, 0.8074], ["O", 0.0107, 0.4974, 0.7301], ["Sr", 0.2278, 0.7464, 0.5129], ["O", 0.9682, 0.9982, 0.4148], ["O", 0.7639, 0.0416, 0.9491], ["Sr", 0.6157, 0.6651, 0.5277], ["O", 0.3402, 0.9125, 0.9743], ["Sr", 0.9623, 0.1252, 0.8342], ["O", 0.5044, 0.0203, 0.4148], ["Sr", 0.3867, 0.6876, 0.6243], ["O", 0.7723, 0.119, 0.6663], ["Sr", 0.2724, 0.1333, 0.6668], ["Sr", 0.7306, 0.2865, 0.5128], ["O", 0.882, 0.629, 0.8111], ["Sr", 0.6196, 0.5935, 0.675], ["Sr", 0.7842, 0.4942, 0.5902], ["Sr", 0.4646, 0.7673, 0.4465], ["O", 0.267, 0.2808, 0.7189], ["O", 0.8605, 0.8544, 0.987], ["Sr", 0.262, 0.7272, 0.9307], ["O", 0.804, 0.7145, 0.5535], ["O", 0.2397, 0.5187, 0.7956], ["O", 0.2263, 0.7073, 0.5766], ["Sr", 0.5361, 0.237, 0.4226], ["Sr", 0.9662, 0.7959, 0.8545], ["O", 0.4892, 0.7033, 0.9537], ["Sr", 0.7753, 0.2631, 0.9333], ["Sr", 0.1684, 0.5011, 0.5942], ["O", 0.3749, 0.3724, 0.3893], ["O", 0.3521, 0.9046, 0.4863], ["O", 0.0189, 0.7796, 0.4902], ["Sr", 0.9946, 0.9651, 0.9408], ["O", 0.176, 0.2047, 0.8156], ["O", 0.1208, 0.6256, 0.3879], ["Sr", 0.8405, 0.9136, 0.5209], ["Sr", 0.3243, 0.6967, 0.8326], ["O", 0.1169, 0.9816, 0.6587], ["O", 0.4821, 0.1874, 0.6438], ["Sr", 0.7885, 0.5138, 0.4363], ["Sr", 0.5264, 0.0102, 0.5144], ["Sr", 0.4656, 0.4836, 0.7796], ["O", 0.7608, 0.2159, 0.8706], ["O", 0.9184, 0.344, 0.9795], ["Sr", 0.1091, 0.3347, 0.7657], ["O", 0.4492, 0.5152, 0.87], ["O", 0.343, 0.5926, 0.4744], ["Sr", 0.0786, 0.818, 0.615], ["O", 0.8015, 0.4879, 0.6542], ["O", 0.495, 0.1718, 0.8005], ["Sr", 0.7855, 0.4925, 0.7618], ["O", 0.8805, 0.808, 0.6417], ["Sr", 0.6939, 0.1842, 0.7722], ["O", 0.658, 0.4315, 0.8158], ["O", 0.7151, 0.5051, 0.4959], ["Sr", 0.4626, 0.3709, 0.5965], ["O", 0.5953, 0.5893, 0.3927], ["O", 0.1182, 0.1214, 0.9798], ["O", 0.793, 0.7459, 0.4129], ["Sr", 0.5441, 0.2777, 0.854], ["Sr", 0.9308, 0.5891, 0.5146], ["Sr", 0.9124, 0.9647, 0.683], ["Sr", 0.2781, 0.0638, 0.4481], ["Sr", 0.2346, 0.5092, 0.6967], ["O", 0.5446, 0.8008, 0.6612], ["Sr", 0.2301, 0.3981, 0.8537], ["Sr", 0.9269, 0.6481, 0.6858], ["O", 0.3326, 0.2306, 0.8966], ["Sr", 0.0818, 0.2941, 0.5234], ["Sr", 0.6991, 0.8043, 0.6064], ["Sr", 0.9749, 0.2272, 0.4416], ["Sr", 0.4698, 0.338, 0.6931], ["Sr", 0.7335, 0.9688, 0.4277], ["O", 0.1574, 0.1555, 0.3914], ["O", 0.3502, 0.4671, 0.6432], ["O", 0.7961, 0.7555, 0.8936], ["O", 0.6702, 0.9763, 0.564], ["Sr", 0.5692, 0.0105, 0.6862], ["O", 0.2066, 0.5222, 0.9526], ["O", 0.8236, 0.9517, 0.8239], ["O", 0.6652, 0.3163, 0.573], ["Sr", 0.5218, 0.7695, 0.7353], ["O", 0.5662, 0.2531, 0.9546], ["O", 0.0014, 0.8163, 0.7334], ["Sr", 0.391, 0.3772, 0.5017]]}, "definitions": "The barrier for holes is the channel's valence edge less the insulator's, and that for electrons is the insulator's conduction edge less the channel's. By our own rule, the glass's valence edge passes over one filled level for every 20 anions, which in oxides usually puts it 0.2 to 0.7 eV under the highest, and with nitrogen can put it further. Its conduction edge passes over up to as many empty levels that are spread over fewer than ten atoms.", "run_times": ["r²SCAN and HSE06 on the channel's crystal in our DFT code (8 atoms): 15 s on 16 vCPUs (AMD EPYC).", "melt, quench and vibrations of the glass with PET-MAD, 6 runs (100 atoms): 852 to 1,405 s each on 4 vCPUs (AMD EPYC, Intel Xeon).", "r²SCAN relaxation of the glass in our DFT code, 6 runs (100 atoms): 129 to 1,080 s each on 16 vCPUs (AMD EPYC, Intel Xeon).", "levels of the glass in our DFT code, once with HSE06 and twice with dielectric-dependent PBE0, 6 runs (100 atoms): 289 to 394 s each on 16 vCPUs (AMD EPYC, Intel Xeon).", "melt and quench of the insulator on the channel with PET-MAD, 10 runs (216 atoms): 408 to 1,104 s each on 16 vCPUs (AMD EPYC, Intel Xeon).", "r²SCAN relaxation of the stack in our DFT code, 10 runs (216 atoms): 193 to 566 s each on 16 vCPUs (AMD EPYC, Intel Xeon)."]}